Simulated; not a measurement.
{"formula": "La2Ag2SnSi", "space_group": "P3m1", "property": "electric field gradients and quadrupole couplings", "method": {"name": "r²SCAN", "program": "dft", "known_error": "In our tests on 74 crystals, 83 quadrupole couplings of various elements lay typically 10% from the measured ones, and within 25% four times in five, though small ones can be far off."}, "notes": ["The gradients are for atoms at rest. Vzz is the tensor's principal value of largest size. A coupling is the size of eQVzz/h, for the isotope's tabulated quadrupole moment Q (Stone, IAEA, INDC(NDS)-0833, 2021). A site's number counts its element's sites in the structure's order.", "Spin–orbit coupling is left out, which can move the gradients at and beside Sn. In our tests it moved some heavy elements' by next to nothing, and Bi's in Bi₂Se₃ by over half."], "caution": "Some of these results are doubtful; see the notes after them.", "structure": {"cell": {"a": 4.653, "c": 8.102}, "sites": [["La", "1a", 0, 0, 0], ["La", "1a", 0, 0, 0.4822], ["Ag", "1b", "1/3", "2/3", 0.2293], ["Ag", "1c", "2/3", "1/3", 0.7137], ["Sn", "1b", "1/3", "2/3", 0.7669], ["Si", "1c", "2/3", "1/3", 0.269]], "relaxed_in": "r²SCAN", "starting_structure": "a calculated one from the Open Quantum Materials Database"}, "values": {"sites": {"La1": {"Vzz_1e21_V_per_m2": -0.35, "asymmetry": 0.0, "Vzz_axis": "along c", "isotope": "139La", "quadrupole_coupling_size_MHz": 1.73, "highest_NQR_line_MHz": 0.371}, "La2": {"Vzz_1e21_V_per_m2": 0.17, "asymmetry": 0.0, "Vzz_axis": "along c", "isotope": "139La", "quadrupole_coupling_size_MHz": 0.861, "highest_NQR_line_MHz": 0.184}, "Ag1": {"Vzz_1e21_V_per_m2": 13.5, "asymmetry": 0.0}, "Ag2": {"Vzz_1e21_V_per_m2": 14.4, "asymmetry": 0.0}, "Sn": {"Vzz_1e21_V_per_m2": 0.67, "asymmetry": 0.0}, "Si": {"Vzz_1e21_V_per_m2": -0.76, "asymmetry": 0.0}}}, "ground_state": {"method": "r²SCAN", "program": "dft", "energy_above_hull_meV_per_atom": 31, "magnetic_order": "none"}, "notes_on_the_results": {"notes": ["At Ag1, Ag2, Sn and Si, a coarser mesh of k-points may change the gradient by up to a quarter, or by 0.04 × 10²¹ V/m² where it is small."]}, "run_times": {"this_property": ["r²SCAN single point with electric field gradients (6 atoms, 3,000 k-points): 22 s on 16 vCPUs (AMD EPYC).", "r²SCAN single point with electric field gradients (6 atoms, 1,536 k-points): 40 s on 4 vCPUs (AMD EPYC).", "Together these used 8.5 vCPU-minutes."]}}